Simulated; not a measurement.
{"formula": "LuYSi2O7", "space_group": "C2", "property": "band gap", "method": {"name": "HSE06, without phonons or spin–orbit coupling, but for the values that name the coupling", "program": "dft"}, "structure": {"cell": {"a": 6.824, "b": 8.901, "c": 4.727, "beta": 101.89}, "sites": [["Lu", "2a", 0, 0, 0], ["Y", "2a", 0, 0.6134, 0], ["Si", "4c", 0.2187, 0.3104, 0.4125], ["O", "2b", 0, 0.3237, 0.5], ["O", "4c", 0.1183, 0.8086, 0.2849], ["O", "4c", 0.2288, 0.1581, 0.2237], ["O", "4c", 0.2428, 0.4585, 0.219]], "relaxed_in": "r²SCAN", "starting_structure": "a guess, made by putting other elements into another crystal's structure, and relaxing or resizing it with learned potentials"}, "values": {"band_gap_eV": 6.57, "gap_type": "direct", "valence_top_at": "Γ", "conduction_bottom_at": "Γ", "least_direct_gap_eV": 6.57, "band_gap_with_spin_orbit_eV": 6.51}, "ground_state": {"method": "r²SCAN", "program": "dft", "energy_above_hull_meV_per_atom": 0, "band_gap_eV": 5.38, "magnetic_order": "none"}, "notes_on_the_results": {"notes": ["The gap with spin–orbit coupling is HSE06's, less the 0.06 eV that the coupling takes from the gap in r²SCAN on this structure."], "on_the_method": {"known_error": "In our tests on 19 crystals other than halides to which it gave over 6 eV, HSE06 missed the measured gap, mostly an edge of absorption, by 0.65 eV on average, and was usually too narrow."}}, "run_times": {"this_property": ["HSE06 single point with band energies (11 atoms, 36 k-points, bands at 4 k-points): 9 s on 16 vCPUs (AMD EPYC).", "r²SCAN+SOC single point with band energies (11 atoms, 75 k-points, with a search for the band edges over many further k-points): 14 s on 16 vCPUs (AMD EPYC).", "Together these used 6.1 vCPU-minutes.", "Of these, the runs added for a study of the band edges with spin–orbit coupling (methods run: r²SCAN+SOC) used 3.7 vCPU-minutes.", "A calculation may also rest on runs that weren't added for it."]}}